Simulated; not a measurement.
{"formula": "ScV2O4", "space_group": "I4_1/amd", "property": "magnetic ordering temperature, exchange couplings and magnons", "method": {"name": "r²SCAN linear response, with a classical Monte Carlo", "program": "The DFT code and UppASD 6.0.2", "known_error": "For each of ten metals of 3d elements in our tests, it gave too high an ordering temperature, by a factor of up to two, and for SrFeO₃ by four."}, "notes": ["The spins are turned slightly, with all the electrons free to relax, and the energy is mapped on E = −Σ J e·e over pairs of unit vectors, so a positive J favours parallel spins.", "The response is on a k-mesh of 216 points, with 152 empty bands and a smearing of 0.05 eV.", "The response leaves out the U with which the crystal was relaxed.", "The Curie–Weiss temperature is much rougher than an ordering temperature, and can have the wrong sign where couplings compete.", "A coupling's neighbours are the number of such pairs that an atom of its first site has, on average.", "The remaining notes are on the crystal's structure and ground state.", "r²SCAN+U can choose the wrong magnetic order, or give one to a crystal that really has none."], "caution": "Some of these results are doubtful; see the notes after them.", "structure": {"origin_choice": 2, "cell": {"a": 5.995, "c": 8.836}, "sites": [["Sc", "4a", 0, 0.75, 0.125], ["V", "8d", 0, 0, 0.5], ["O", "16h", 0, 0.0131, 0.2615]], "relaxed_in": "r²SCAN+U (U = 1 eV on V)", "starting_structure": "a calculated one from the Open Quantum Materials Database"}, "values": {"neel_temperature_K": 343, "mean_field_temperature_K": 532, "curie_weiss_temperature_K": -279, "model_keeps_the_order": true, "magnon_bandwidth_meV": 151, "fastest_magnon_speed_km_per_s": 30, "slowest_magnon_speed_km_per_s": 25, "mean_spins_with_what_they_induce_μB": {"V": 2.36}, "chief_couplings": [{"pair": "V–V", "distance_Å": 3.0, "neighbours": 2, "spins": "parallel", "J_meV": 17.2}, {"pair": "V–V", "distance_Å": 3.06, "neighbours": 4, "spins": "opposed", "J_meV": -25.7}, {"pair": "V–V", "distance_Å": 5.23, "neighbours": 8, "spins": "opposed", "J_meV": -0.28}, {"pair": "V–V", "distance_Å": 5.34, "neighbours": 4, "spins": "parallel", "J_meV": -0.5}, {"pair": "V–V", "distance_Å": 5.99, "neighbours": 2, "spins": "parallel", "J_meV": -1.1}, {"pair": "V–V", "distance_Å": 5.99, "neighbours": 2, "spins": "parallel", "J_meV": 0.3}, {"pair": "V–V", "distance_Å": 6.12, "neighbours": 4, "spins": "parallel", "J_meV": 0.5}, {"pair": "V–V", "distance_Å": 6.12, "neighbours": 4, "spins": "parallel", "J_meV": 0.2}]}, "ground_state": {"method": "r²SCAN+U", "program": "dft", "energy_above_hull_meV_per_atom": 27, "magnetic_order": "antiferromagnetic"}, "notes_on_the_results": {"notes": ["An oxide or a halide without a gap is often a false metal, whose couplings can be far from the real crystal's.", "In this calculation it is a metal.", "All of one atom's couplings add up to: V +137 meV. In such a sum each counts as positive where it favours this order. The model fades them out between 7 and 14 Å, and each sum is of the faded ones, though the chief couplings are given whole. In the model, parallel spins lie 105 meV per spin above this order, with the structure held.", "In the model this order is stable against every small turn, so no spiral, canting or other order lies lower.", "The magnons are from linear spin-wave theory without anisotropy. The higher magnons would be broadened by the electrons' spin flips.", "The remaining notes are on the crystal's structure and ground state.", "The crystal comes out as a metal with its U, which suits insulators: a U favours moments, and an order of charges or orbitals that would open a gap can be missed."]}, "run_times": {"this_property": ["r²SCAN single point (14 atoms, 5×5×5 k-mesh, spin-polarised, light settings): 22 s on 4 vCPUs (AMD EPYC).", "r²SCAN single point with exchange couplings (14 atoms, 6×6×6 k-mesh, spin-polarised): 7.7 min on 16 vCPUs (AMD EPYC).", "UppASD, classical Heisenberg Monte Carlo temperature scan with the model's ground state and spin waves (4 spins and 596 couplings per cell, supercells of some thousands of spins): 21 s on 16 vCPUs (AMD EPYC).", "Together these used 2.2 vCPU-hours."]}}